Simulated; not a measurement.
{"formula": "HfNb3O6", "space_group": "R-3", "property": "point defect", "of": {"defect": "N on O's site", "site": ["O", "18f", 0.0222, 0.204, 0.6726]}, "method": {"name": "r²SCAN supercell at one k-point, searched from several starting structures in PBEsol, corrected for its size, and set against HSE06's band edges", "program": "VASP 6.6.1, with our DFT code for the band edges and the permittivity, and pydefect 0.10.1 for the correction", "known_error": "Twenty-four acceptors' levels were 0.26 eV from measured ones on average, and mostly too deep; formation energies were 0.5 eV off for Schottky and Frenkel pairs, nearly all in halides, and a like calculation of neutral oxygen vacancies was 0.8 eV off."}, "notes": ["N₂ and O₂ are taken as no richer than at 1000 K and 1 bar, and all else is at 0 K.", "Only the nearest neighbours are listed, so longer bonds may be left out.", "The remaining notes are on the crystal's structure and ground state.", "The gap in r²SCAN is typically 20 to 30% too narrow, by our tests."], "caution": "Some of these results are doubtful; see the notes after them.", "values": {"host_band_gap_eV": 2.0, "stable_charges": [0, -1], "further_charges_may_be_stable": true, "transition_levels": [{"charges": "0/-1", "above_valence_band_eV": null, "below_conduction_band_eV": null}], "formation_energy_with_fermi_level_at_valence_band_top_eV": {"0": null, "-1": 2.05}, "formation_energy_with_fermi_level_in_mid_gap_eV": 1.05, "growth_for_these_energies": {"favours_the_defect": "most", "chemical_potentials_from_elements_at_0_K_eV": {"N": -1.89, "O": -3.8}, "in_equilibrium_with": ["solid HfO₂ from the Materials Project", "solid NbN from the Materials Project", "solid NbO₂ from the Materials Project"]}}, "structure": {"cell": {"a": 8.152, "c": 14.552}, "sites": [["Hf", "6c", 0, 0, 0.2246], ["Nb", "18f", 0.0212, 0.21, 0.4226], ["O", "18f", 0.0222, 0.204, 0.6726], ["O", "18f", 0.0818, 0.5044, 0.8305]], "relaxed_in": "r²SCAN", "starting_structure": "a guess, made by putting other elements into another crystal's structure, and relaxing or resizing it with learned potentials"}, "ground_state": {"method": "r²SCAN", "program": "our DFT code", "energy_above_hull_meV_per_atom": 0, "magnetic_order": "none"}, "notes_on_the_results": {"notes": ["Charges from +1 to −1 were calculated, in a supercell of 80 atoms whose images lie 10.6 Å apart. There, at one k-point, VASP relaxed seven defect structures with PBEsol, and then, with r²SCAN, the best at each charge that the defect held. A relaxation stops, often at its first step in the second functional, once it is predicted to gain under 4 meV more in the first or 8 meV in the second, and that gain is counted. One that runs out of steps may have up to 50 meV left. The size correction (after Kumagai and Oba) uses a static permittivity of 12.9 to 13.1 by axis. Of two sites it is on the one that is lowest at a charge of −1, by 0.34 eV in PBEsol. Its other charges were started only there, and on another site its levels may differ.", "Aligned by the mean electrostatic potential, HSE06's valence-band top lies 0.35 eV below r²SCAN's, and its conduction-band bottom 0.37 eV above r²SCAN's, whose gap is 1.29 eV with the supercell's settings. These values leave out spin–orbit coupling, which hardly changes the ground state's gap. Unless it is said below, a deep level stays put while those edges move, so its depth changes by that edge's shift.", "The level (0/−1) isn't settled: at a charge of 0, its hole might trap itself in so polar a crystal, and no distortion that would trap it was calculated. It isn't known whether the defect can turn positive.", "At a charge of −1, it has 3 Nb at 2.07 to 2.22 Å and 1 Hf at 2.13 Å, where O had 3 Nb at 2.11 to 2.30 Å and 1 Hf at 2.18 Å.", "These further numbers aren't settled. A state at a charge of 0 isn't counted, since a carrier might trap itself more deeply. If it is counted, then by r²SCAN's own states, at +1, 0 and −1, (0/−1) lies 0.20 eV above the valence-band top. A carrier in a wide orbital is counted from its band edge there, and moves with it from r²SCAN to HSE06. The energy of so spread a hole depends on the cell. At its one k-point, the perfect crystal's highest filled level lies 0.12 eV below the valence-band top.", "These numbers aren't settled, and are only for information. With the Fermi level at the valence-band top, the formation energy came out at 1.87 eV or less at a charge of 0. A bound isn't a run's energy, but that of the next charge with a weakly bound carrier added.", "With the Fermi level at the valence-band top, the formation energy is 1.95 eV at a charge of +1. By these runs that charge is never stable, and in a larger cell the defect may not keep it."]}, "run_times": {"this_property": ["Our DFT code, r²SCAN single point (20 atoms, 50 k-points): 10 s on 4 vCPUs (Intel Xeon).", "Our DFT code, HSE06 single point with band energies (20 atoms, 4×4×4 k-mesh, bands at 1 k-point): 80 s on 16 vCPUs (Intel Xeon).", "Our DFT code, r²SCAN single point with band energies (20 atoms, 81 k-points, bands at 4 k-points): 19 s on 4 vCPUs (Intel Xeon).", "Our DFT code, r²SCAN DFPT Γ-point phonons, permittivity and Born charges with their ground state (20 atoms, 80 k-points, 6×6×6 k-mesh for the field's response in a reduced basis): 13 min on 16 vCPUs (Intel Xeon).", "pydefect, finite-size charge corrections, 7 runs: 2 to 3 s each on 4 vCPUs (Intel Xeon), summing to 15 s.", "Its runs, timed or not, include those on the perfect crystal, and any on an element, but not those behind its hull of competing phases."]}}